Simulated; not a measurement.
{"formula": "MnFeO(BO3)", "space_group": "Pnma", "property": "band gap", "method": {"name": "HSE06, without phonons or spin–orbit coupling", "program": "dft", "known_error": "In our tests on 44 magnetic insulators of 3d metals, HSE06 missed the measured gap, mostly an edge of absorption, by 0.7 eV on average, and was usually too wide."}, "notes": ["The remaining notes are on the crystal's structure and ground state.", "r²SCAN+U can choose the wrong magnetic order, or give one to a crystal that really has none."], "structure": {"cell": {"a": 9.55, "b": 3.158, "c": 9.453}, "sites": [["Mn", "4c", 0.0976, 0.25, 0.1823], ["Fe", "4c", 0.116, 0.25, 0.5641], ["B", "4c", 0.1733, 0.25, 0.8678], ["O", "4c", 0.0047, 0.25, 0.3842], ["O", "4c", 0.0326, 0.25, 0.8729], ["O", "4c", 0.2432, 0.25, 0.7387], ["O", "4c", 0.2495, 0.25, 0.9941]], "relaxed_in": "r²SCAN+U (U = 1.7 eV on Mn and 2.5 eV on Fe)", "starting_structure": "a calculated one from the Materials Project"}, "values": {"band_gap_eV": 1.52, "gap_type": "direct", "valence_top_at": "Γ", "conduction_bottom_at": "Γ", "least_direct_gap_eV": 1.52, "sizes_of_the_largest_moments_within_atomic_spheres_μB": {"Mn": 4.15, "Fe": 4.03, "O": 0.33}}, "ground_state": {"method": "r²SCAN+U", "program": "dft", "energy_above_hull_meV_per_atom": 10, "band_gap_eV": 0.78, "magnetic_order": "ferrimagnetic"}, "notes_on_the_results": {"notes": ["Both edges belong to the spin of the positive moments.", "The remaining notes are on the crystal's structure and ground state.", "The crystal's relaxation began in space group Pm with 28 atoms in the primitive cell, and ended within 0.03 Å of the higher symmetry of space group Pnma."]}, "run_times": {"this_property": ["HSE06 single point with band energies (28 atoms, 30 k-points, bands at 7 k-points, spin-polarised): 3.7 min on 16 vCPUs (Intel Xeon)."]}}